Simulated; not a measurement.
{"formula": "LaAu2Ga3", "space_group": "P6/mmm", "property": "orbital make-up of the electronic states", "method": {"name": "r²SCAN, with Löwdin's projections of the states", "program": "our DFT code", "known_error": "In our tests on 61 crystals, our DFT code and VASP agreed within 0.05 eV on a centre and 1 point on a share nine times in ten, but another choice of orbitals often changes a share by 10 to 60% of itself, and typically moves a centre by 0.1 eV, or by 0.3 for an early metal's d and 0.7 for a metal's p."}, "notes": ["Our DFT code projects the states on free atoms' orbitals, made orthogonal by Löwdin's method, and our own script averages over energy, so counts and shares are approximate.", "A shell's centre is the mean energy of the middle 80% of its filled states, over all its element's atoms, and its marks are the means around their 10% and 90% points. Its count includes its share of the bonds, so a formally empty shell has one too.", "Energies are from the Fermi level, and states are counted down to −12 eV, or −17 for La 5d, Ga 4s and Ga 4p. A shell may have gaps between its marks, so its centre is a mean and needn't be a level. Weight in a distant band can pull a mark far out, and the centre too.", "Densities of states are of both spins, and are converged to about 5%, except beside narrow peaks and in dips. Those at the Fermi level are averaged over about 0.1 eV, so beside a steep edge they take in its tail.", "The rest of the states lies in shells that aren't named, such as most elements' outer s, or in no orbital, as between the atoms. Most metals' empty p shells aren't projected on, so their neighbours' counts and shares take in part of that weight.", "The d shell of La is wide enough to take in part of the neighbours' states, so its weight in the filled states and at the Fermi level can be too high.", "The f shell of La is empty in the free atom, so its count is mixed in from other states, and its weight in the filled states and at the Fermi level depends much on the projection.", "These states are calculated without spin–orbit coupling, which would split Au 5d."], "structure": {"cell": {"a": 5.6, "c": 4.38}, "sites": [["La", "1a", 0, 0, 0], ["Au", "2c", "1/3", "2/3", 0], ["Ga", "3g", 0.5, 0, 0.5]], "relaxed_in": "r²SCAN", "starting_structure": "a calculated one from the Alexandria database"}, "values": {"filled_shells": {"La 5d": {"electrons_per_atom": 2.1, "centre_eV": -2.89, "lower_mark_eV": -7.4, "upper_mark_eV": -0.5}, "La 4f": {"electrons_per_atom": 0.2, "centre_eV": -1.9, "lower_mark_eV": -6.0, "upper_mark_eV": -0.2}, "Au 5d": {"electrons_per_atom": 9.5, "centre_eV": -5.52, "lower_mark_eV": -6.7, "upper_mark_eV": -3.9}, "Ga 4s": {"electrons_per_atom": 1.1, "centre_eV": -6.86, "lower_mark_eV": -10.2, "upper_mark_eV": -1.8}, "Ga 4p": {"electrons_per_atom": 2.3, "centre_eV": -3.87, "lower_mark_eV": -8.5, "upper_mark_eV": -0.8}}, "states_at_the_fermi_level_per_eV_per_atom": 0.3, "mean_states_per_eV_per_atom_in_ranges_from_the_fermi_level": {"−1.5 to 0 eV": 0.39, "−0.3 to 0 eV": 0.29, "0 to 0.3 eV": 0.32, "0 to 1.5 eV": 0.41}, "shares_at_the_fermi_level_percent": {"Ga 4p": 33, "La 5d": 24, "Ga 4s": 14, "Au 5d": 8, "La 4f": 7, "the rest": 13}, "states_at_the_fermi_level_per_eV_per_atom_of_its_element": {"La 5d": 0.44, "La 4f": 0.13, "Au 5d": 0.076, "Ga 4s": 0.087, "Ga 4p": 0.2}}, "ground_state": {"method": "r²SCAN", "program": "our DFT code", "energy_above_hull_meV_per_atom": 104, "magnetic_order": "none"}, "notes_on_the_results": {"notes": ["Within 1.5 eV of the Fermi level the density of states, per eV and atom and averaged over about 0.1 eV, is highest (0.61) at −1.45 eV. It stays above half of that from −1.73 to −0.28 eV, which reaches beyond those 1.5 eV. Within 1.5 eV of the Fermi level it is lowest (0.29) at −0.15 eV."]}, "run_times": {"this_property": ["Our DFT code, r²SCAN single point with density of states (6 atoms, 8×8×8 k-mesh, 2,940-point k-mesh for the density of states): 48 s on 4 vCPUs (Intel Xeon)."]}}